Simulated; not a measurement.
{"formula": "Ca2Pd17", "space_group": "R-3m", "property": "relaxed structure and formation energy", "method": {"name": "r²SCAN", "program": "dft", "known_error": "On alloys and other crystals with few anions or none in our tests, it missed measured formation enthalpies by 0.05 eV per atom and volumes by 1.5% on average. Its competing phases and elements may have used any of our builds. Put on one zero, their energies agreed within 0.13 meV per atom in nine of ten, but about one magnetic run in fifty ended in another state."}, "notes": ["A learned potential took the relaxation's first steps, and DFT finished it. No distortion of lower symmetry was looked for, except any that an order of spins or orbitals brings, so the crystal may be unstable against one.", "The hull is built from a list of measured and predicted phases of these elements, in the same method. Most of those were relaxed by a learned potential and then loosely by DFT, which in a few left the potential's cell as it was.", "In our tests the cohesive energies of 22 transition metals missed by 0.4 eV per atom on average, and a compound carries its elements' errors in proportion.", "The states at the Fermi level are averaged over about 0.1 eV.", "A label such as Pd1 counts that element's sites, in the structure's order.", "The formation energy is relative to fcc Ca and fcc Pd (ferromagnetic in r²SCAN, unlike the real metal; the moments lower that metal by about 10 meV per Pd atom).", "Our list of phases has no other structure of this formula, so none was compared."], "structure": {"cell": {"a": 9.094, "c": 13.39}, "sites": [["Ca", "6c", 0, 0, 0.3366], ["Pd", "6c", 0, 0, 0.0996], ["Pd", "9d", 0.5, 0, 0.5], ["Pd", "18f", 0.3023, 0, 0], ["Pd", "18h", 0.1646, 0.8354, 0.488]], "relaxed_in": "r²SCAN", "before_relaxation": {"source": "a calculated one from the Alexandria database", "space_group": "R-3m", "cell": {"a": 9.177, "c": 13.543}, "sites": [["Ca", "6c", 0, 0, 0.3357], ["Pd", "6c", 0, 0, 0.0995], ["Pd", "9d", 0.5, 0, 0.5], ["Pd", "18f", 0.3026, 0, 0], ["Pd", "18h", 0.1647, 0.8353, 0.4877]]}}, "values": {"formation_energy_eV_per_atom": -0.208, "energy_above_hull_meV_per_atom": 33, "cohesive_energy_eV_per_atom": 4.1, "band_gap_eV": 0.0, "states_at_fermi_level_per_eV_per_atom": 1.14, "unenhanced_sommerfeld_coefficient_mJ_per_K2_per_mol_of_atoms": 2.69, "density_g_per_cm3": 9.82, "volume_Å3_per_atom": 16.82, "magnetic_order": "none", "dimensions_of_bonding": 3, "is_polar": false, "nearest_neighbours_Å": {"Pd–Pd": 2.61, "Ca–Pd": 3.17}, "neighbours": {"Ca": "19 Pd at 3.17 to 3.50 Å", "Pd1": "13 Pd at 2.67 to 3.06 Å and 1 Ca at 3.17 Å", "Pd2": "10 Pd (4 at 2.63, 4 at 2.65 and 2 at 2.77 Å) and 2 Ca at 3.47 Å [icosahedron]", "Pd3": "10 Pd at 2.63 to 3.06 Å and 2 Ca at 3.18 Å", "Pd4": "9 Pd at 2.61 to 2.86 Å and 3 Ca (1 at 3.29, 1 at 3.40 and 1 at 3.50 Å) [distorted icosahedron]"}, "lowest_mixture_of_other_formulas": [{"formula": "Pd", "share_of_atoms": 0.579}, {"formula": "CaPd3", "space_group": "R-3m", "share_of_atoms": 0.421, "formation_energy_eV_per_atom": -0.571, "structure_is_by_analogy": true}], "energy_above_that_mixture_meV_per_atom": 33}, "notes_on_the_results": {"notes": ["The relaxed crystal is itself among the listed phases, one from Alexandria.", "No lower state came from starting with parallel or opposed spins."]}, "run_times": {"relaxation_and_ground_state": ["The learned potential PET-MAD, first guess at the structure, which DFT may not use (19 atoms): 13 s on 4 vCPUs (AMD EPYC).", "r²SCAN single point, 2 runs (19 atoms): 18 s (108 k-points, light settings) and 28 s (32 k-points, spin-polarised) on 4 vCPUs (Intel Xeon).", "r²SCAN single point, 12 runs (19 atoms): from 10 s to 1.7 min (both of those: 108 k-points, spin-polarised, light settings) on 16 vCPUs (Intel Xeon), summing to 4.7 min.", "r²SCAN relaxation (19 atoms, 112 k-points, 4 steps): 14 s on 16 vCPUs (Intel Xeon).", "r²SCAN single point with band energies (19 atoms, 175 k-points, bands at 95 k-points): 45 s on 16 vCPUs (Intel Xeon).", "Together these used 95 vCPU-minutes."]}}